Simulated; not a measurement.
{"formula": "BaPbCu2F8", "space_group": "I422", "property": "magnetic ordering temperature, exchange couplings and magnons", "method": {"name": "r²SCAN+U (U = 3 eV on Cu) fit to collinear orders' energies, with a classical Monte Carlo", "program": "The DFT code and UppASD 6.0.2", "known_error": "Our tests had too few crystals with such spins to give its error."}, "notes": ["These values belong to the calculated collinear order, which may well not be the real one, and another order would have others.", "The couplings are from the energies of collinear orders, with the relaxed crystal held. 14 runs were made, in cells of up to 24 atoms. The k-meshes have 30 to 75 points.", "The Curie–Weiss temperature is much rougher than an ordering temperature, and can have the wrong sign where couplings compete.", "With the same couplings, quantum spins S would have mean-field and Curie–Weiss temperatures (S + 1)/S times as large as these classical ones.", "With a U the couplings and magnons may still be too strong. Classical spins order too low, which can hide that in the temperature.", "The values leave out spin–orbit coupling.", "The remaining notes are on the crystal's structure and ground state.", "In our tests on five chlorides and bromides, the gap in r²SCAN with a U was up to 1.5 eV too narrow. We have tested no fluoride, whose gap may be several eV too narrow.", "r²SCAN+U can choose the wrong magnetic order, or give one to a crystal that really has none.", "Where Cu is beyond divalent, the gap and the moments can be false: r²SCAN with a U gave both to LaCuO₃, whose films are paramagnetic metals (Wang et al., arXiv:2504.07369, 2025)."], "caution": "The crystal's structure or ground state is in some doubt; see the notes after the results.", "structure": {"cell": {"a": 5.845, "c": 10.883}, "sites": [["Ba", "2a", 0, 0, 0], ["Pb", "2b", 0, 0, 0.5], ["Cu", "4d", 0, 0.5, 0.25], ["F", "16k", 0.1566, 0.3276, 0.3708]], "relaxed_in": "r²SCAN+U (U = 3 eV on Cu)", "starting_structure": "a calculated one, made by putting other elements into a structure from the Materials Project or the Crystallography Open Database and relaxing it with the learned potential PET-OMat"}, "values": {"neel_temperature_K": null}, "ground_state": {"method": "r²SCAN+U", "program": "dft", "energy_above_hull_meV_per_atom": 21, "magnetic_order": "antiferromagnetic", "kind_of_order_is_decided_in_this_method": false}, "notes_on_the_results": {"notes": ["Without a U, this fit gave KCuF₃ five times its measured temperature, so with spins on Cu none of the figures below is given as a value.", "They are fitted to E = −Σ J e·e over pairs of unit vectors, so a positive J favours parallel spins. There are 7 couplings, out to 8.0 Å, which take in those of longer bonds. The fit misses the energies by 0.00 meV per spin, where those energies span 0.35 meV per spin. The spins are Cu 1.0 μB, by the orders' net moments.", "The chief couplings in meV, each with the first atom's number of such neighbours and how their spins lie: Cu–Cu +0.02 (4 at 4.13 Å, parallel), −0.04 (2 at 5.44 Å, opposed), −0.01 (4 at 5.85 Å, parallel), −0.04 (4 at 6.83 Å, opposed), 0.00 (4 at 6.83 Å, opposed), −0.02 (4 at 7.99 Å, opposed), 0.00 (4 at 7.99 Å, opposed).", "All of one atom's couplings add up to: Cu +0.39 meV. In such a sum each counts as positive where it favours this order. In the model, parallel spins lie 0.35 meV per spin above this order, with the structure held.", "In the model this order is stable against every small turn, so no spiral, canting or other order lies lower.", "In a classical Monte Carlo (UppASD) it orders at 1.2 K, against 1.5 K in mean field. The Curie–Weiss temperature is −1.2 K for these classical spins.", "Magnons, by UppASD's linear spin-wave theory without anisotropy: their band is 1.0 meV wide, and long waves travel at 0.57 km/s in the fastest direction and 0.30 in the slowest.", "The remaining notes are on the crystal's structure and ground state.", "The magnetic order is undecided, since the lowest states are too close to rank with confidence.", "The gap depends on the order: in r²SCAN+U and on the same k-points, another state, with a net moment of 2.0 μB per formula unit, has a gap that is 0.26 eV narrower."]}, "run_times": {"this_property": ["r²SCAN+U single point, 11 runs (spin-polarised): from 22 s to 89 s (both of those: 24 atoms, 36 k-points) on 4 vCPUs (Intel Xeon), summing to 11 min.", "r²SCAN+U single point, 3 runs (24 atoms, 30 k-points, spin-polarised): 12 to 26 s each on 16 vCPUs, summing to 57 s.", "UppASD, classical Heisenberg Monte Carlo temperature scan with the model's ground state and spin waves (4 spins and 52 couplings per cell, supercells of some thousands of spins): 19 s on 16 vCPUs (AMD EPYC).", "Together these used 64 vCPU-minutes."]}}